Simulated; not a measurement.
{"fragment": "BNB", "formula": "B2N", "face": "Ru(0001)", "about": "Part of a survey of atoms and small clusters of C, B, Si and P, some with N or O, which a precursor or co-reactant might leave in the thermal atomic layer deposition of Ru on itself. The slab was cut from the crystal at rev-vdW-DF2's lattice (a = 2.711, c = 4.276 Å), and is 6.4 Å thick, with its lowest 50% of atoms held. In rev-vdW-DF2's tests of this slab with Cl, CO and an adatom, a finer k-mesh than the energies' moved an energy of adsorption by up to 0.01 eV (0.5%), a wider cell (where the site was the same) by 0.01 eV (0.6%), and more held layers by 0.07 eV (3.3%), where the percentages are of those energies' mean size.", "method": "Plane-wave PAW DFT. rev-vdW-DF2 made the structures and vibrations, from starts that learned potentials proposed, and r²SCAN+rVV10, optB88-vdW and RPBE are single points on those structures. optB88-vdW is close kin to rev-vdW-DF2, so their agreement shows little, and RPBE has no dispersion, so it binds large fragments too weakly. A star marks what is adsorbed. Each fragment is alone in its cell on a clean face, where a film that grows is crowded and rough. Energies are electronic, with no zero-point energy unless they say so. The slab is Ru64, with its lowest 32 atoms held, in a cell of 1.02 nm² by 22.5 Å, with a dipole correction. Its k-mesh is 2×2 shifted for structures and 3×3 shifted for energies, which are extrapolated from a Gaussian smearing of 0.2 eV. Each energy had a search for lower electronic states. rev-vdW-DF2's also tested for a magnet, and the other methods have spin only where it found one. Free molecules and solids were relaxed in rev-vdW-DF2 too, in cells and meshes of their own, and each method has one cutoff for them and the slab. Atoms count as bonded within 1.22 times the sum of their covalent radii plus 0.1 Å, and hollows of different stacking aren't told apart. Wavenumbers are with the slab held still, so by the reduced mass the stretch of a bond to one of its atoms is too low, by up to about half where that atom is much the lighter.", "search": "The learned potential PET-MAD relaxed 112 starts, which were made by docking it at random sites. It then tried 64 changes to the lowest. Another learned potential relaxed 144 more starts. DFT relaxed 4 of the proposed structures.", "known_errors": ["Against 9 binding energies of H, O and small molecules on Ru, Rh and Ir, derived from measurements, the mean absolute error was 0.33 eV (29% of the mean size) in rev-vdW-DF2, 0.49 (43%) in r²SCAN+rVV10, 0.33 (29%) in optB88-vdW and 0.29 (25%) in RPBE. In rev-vdW-DF2, all of them were too strong. RPBE's error is mostly that of NH₃ and two alkanes, which it binds too weakly or not at all. In rev-vdW-DF2, 7 differences between them of over 0.2 eV (0.61 on average) were 25% off, and 100% had the right sign. So rev-vdW-DF2 missed our pass mark (0.2 eV and 25%, with differences under 50% off and 85% right in sign). Trends between faces are barely tested. No measured case had a halogen, a precursor or a large ligand, or was on Mo or a compound.", "No measured case had B, Si, P, a bare cluster or a C–C scission, and the error in an energy of formation grows with each atom.", "A random 75 early fragments were searched again, about three times as hard and from another seed. In rev-vdW-DF2 that found a state over 0.1 eV lower (3% of a mean formation energy) in 6 of them, by at most 0.8 eV. The larger ones among them had had about 50 to 65 starts on PET-MAD, where later ones have 112."], "first_starts_that_became_something_else_on_PET-MAD": {"cyclo[BBN]*": 63, "BBN*": 3}, "formation_energy_eV": {"reaction": "2 BH3(g) + NH3(g) → BNB* + 4.5 H2(g)", "rev-vdW-DF2": -3.01, "r²SCAN+rVV10": -3.04, "optB88-vdW": -2.78, "RPBE": -2.07, "range": "0.97 eV, 36% of their mean size (0.26 eV without RPBE)", "signs": "agree"}, "in_rev-vdW-DF2": {"bonded": "B to 3 Ru (×2); N to 1 Ru", "bonds_to_the_slab_Å": {"B1–Ru(s)": [2.11, 2.18, 2.21], "N2–Ru(s)": [2.18], "B3–Ru(s)": [2.12, 2.18, 2.2]}, "own_bonds_Å": {"B1–N2": 1.4, "N2–B3": 1.4}, "bader_charge_e": -0.35, "bader_charges_e": {"B1": 0.76, "N2": -1.87, "B3": 0.76}, "work_function_eV": {"clean": 5.3, "with_it": 5.38}, "d_band_centre_of_the_bonded_atoms_when_clean_eV": -1.46, "largest_move_of_a_slab_atom_Å": 0.11, "wavenumbers_cm-1": "195 222 316 339 395 478 507 1036 1259", "poses_and_their_eV_above_it_on_the_structures_mesh": [["B to 3 Ru (×2); N to 1 Ru", 0.0], ["B to 3 Ru (×2)", 0.05]], "structure_Å": "B1 0.00 0.00 1.48; N2 0.67 -1.13 1.97; B3 1.29 -2.28 1.47; Ru(s) 1.34 -0.74 -0.07; Ru(s) -0.07 1.60 0.10; Ru(s) -1.49 -0.79 0.05; Ru(s) 2.67 -3.13 0.10; Ru(s) -0.12 -3.18 0.04"}, "run_times": ["a search for a fragment's poses with the learned potential PET-MAD (67 atoms): 281 s on 16 vCPUs (AMD EPYC).", "relaxations with a learned potential, and not DFT (67 atoms): 16 s on one shared H100.", "rev-vdW-DF2 relaxation of a slab, 5 runs (64 to 67 atoms): 29 to 165 s each on 16 vCPUs (AMD EPYC, Intel Xeon).", "rev-vdW-DF2 single point on a slab, with a search for lower electronic states, 4 runs (64 to 67 atoms): 16 to 331 s each on 16 vCPUs (AMD EPYC, Intel Xeon).", "r²SCAN+rVV10 single point on a slab, with a search for lower electronic states, 2 runs (64 to 67 atoms): 130 to 222 s each on 16 vCPUs (AMD EPYC, Intel Xeon).", "optB88-vdW single point on a slab, with a search for lower electronic states, 2 runs (64 to 67 atoms): 32 to 69 s each on 16 vCPUs (AMD EPYC).", "RPBE single point on a slab, with a search for lower electronic states, 2 runs (64 to 67 atoms): 24 to 35 s each on 16 vCPUs (AMD EPYC).", "rev-vdW-DF2 force constants of an adsorbate by finite differences in the DFT code (67 atoms): 235 s on 16 vCPUs (AMD EPYC)."]}